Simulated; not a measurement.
{"material": "amorphous Al₆₇Si₂₆B₇ oxynitride with 48% N", "family": "silicate glasses and oxynitrides", "design": {"base": "Al", "second": "Si", "second_percent": 26, "third": "B", "third_percent": 7, "fourth": null, "fourth_percent": 0, "nitrogen": 48}, "nominal_atomic_percent": {"Al": 28.95, "B": 3.02, "N": 27.26, "O": 29.53, "Si": 11.23}, "method": "One cell of this glass, which learned potentials quenched from the melt and DFT then relaxed. One cell's values scatter about the glass's. Springs kept the hot anions from pairing. So fast a quench leaves more disorder than a real glass has, and the composition may really crystallise or unmix. VASP then calculated the cells in r²SCAN+rVV10 at one k-point, without spin. A cell counts as relaxed if no force is over 0.15 eV/Å. A learned potential proposes how the ions follow a strain or a field, and directions in which it slides are pinned. That can leave one cell's modulus a fifth too high. The moduli are Voigt's averages, an upper bound. Neighbours are counted within 1.32 times the cation's usual distance to its three nearest anions, and their means are over the cations. The mean bond length averages each kind of bond's median. The formation energy is from the elements' crystals and molecules, whose runs had their own cutoff and k-meshes, with no correction. The electrons' responses are plain r²SCAN's. The spectrum is of independent electrons on a finer mesh, with the empty bands raised by HSE06's shift. Tauc's line is fitted where α is 30,000 to 200,000 per cm, and no gap is given where it ends well below the cells' lowest transitions. The index is at 633 nm, from ε∞ in a finite field, with that spectrum's dispersion.", "check_against_measurements": {"summary": "Against measurements on dense films and bulk glasses of oxides and oxynitrides, this method's mean error, and its root-mean-square error in a change, were: density 1% low and 5% (45 cases); Young's modulus 18% low and 21% (29 cases); index 1% high and 3% (34 cases); dielectric constant κ 3% low and 37% (76 cases); Tauc gap 13% low and 23% (31 cases, and 1 with no value). Over amorphous materials of all sorts, they were 1% high and 2% for 50 bond lengths, and 1% high and 13% for 53 coordination numbers. No formation energy or thermal conductivity was compared.", "properties": {"density": {"bar": "met", "least_change_taken_as_resolved": "12%"}, "Young's modulus": {"bar": "missed, with an error in a change of 21% (23% among films), against a bar of 11% and 64% for predicting no change", "least_change_taken_as_resolved": "26%"}, "refractive index": {"bar": "missed, with an error in a change of 4.1% among films, against a bar of 3.5% and 19% for predicting no change", "least_change_taken_as_resolved": "7%"}, "dielectric constant κ": {"bar": "missed, with an error in a change of 37% (45% among films), against a bar of 15% and 90% for predicting no change", "least_change_taken_as_resolved": "57%"}, "Tauc gap": {"bar": "missed, with an error in a change of 23%, against a bar of 9% and 39% for predicting no change", "least_change_taken_as_resolved": "26%"}, "mean bond length": {"bar": "missed, with an error in a change of 2.7% among films, against a bar of 2% and 22% for predicting no change", "least_change_taken_as_resolved": "4%"}, "mean coordination number": {"bar": "missed, with an error in a change of 13% (15% among films), against a bar of 10% and 69% for predicting no change", "least_change_taken_as_resolved": "17%"}}}, "caution": "Some of these results are doubtful; see the notes after them.", "atoms_in_the_cell": {"Al": 28, "B": 3, "N": 27, "O": 28, "Si": 11}, "density_g_per_cm3": 2.973, "youngs_modulus_gpa": 191.454, "mean_coordination": 4.119, "mean_bond_length_angstrom": 1.794, "formation_energy_ev_per_atom": -2.134, "static_dielectric_constant": 8.511, "refractive_index": 1.844, "tauc_gap_ev": 4.555, "bulk_modulus_gpa": 149.653, "shear_modulus_gpa": 74.393, "electronic_dielectric_constant": 3.319, "hse06_gap_between_levels_at_gamma_ev": 3.985, "failures": [], "structure_from_the_learned_potential": {"cubic_cell_side_angstrom": 10.241, "positions_angstrom": {"Al": [[2.425, 8.521, 5.908], [6.571, 1.927, 7.051], [6.932, 0.984, 2.085], [9.62, 7.63, 5.801], [2.839, 6.84, 1.98], [5.094, 7.406, 4.232], [7.011, 7.399, 6.818], [1.593, 1.03, 6.791], [9.688, 6.662, 1.56], [1.634, 5.731, 6.721], [6.127, 4.617, 8.554], [3.735, 2.45, 8.385], [2.092, 3.371, 4.547], [2.334, 1.472, 0.832], [1.471, 9.541, 8.749], [7.257, 6.645, 0.59], [8.342, 1.643, 10.05], [6.157, 3.488, 0.946], [7.718, 5.89, 4.015], [0.843, 3.57, 8.951], [9.787, 6.96, 8.694], [9.664, 4.396, 5.475], [9.53, 2.454, 3.164], [7.867, 0.911, 5.02], [7.501, 8.619, 3.123], [4.602, 6.852, 7.13], [4.498, 1.774, 5.174], [4.335, 4.665, 3.16]], "B": [[5.769, 8.599, 9.016], [8.645, 3.266, 8.023], [9.166, 0.102, 1.785]], "N": [[3.016, 6.389, 7.692], [8.907, 1.532, 1.627], [2.402, 1.755, 5.326], [0.736, 5.416, 8.498], [6.462, 2.249, 5.21], [9.58, 1.191, 4.503], [4.189, 0.115, 4.285], [2.827, 9.706, 7.378], [8.565, 3.886, 4.035], [8.728, 8.058, 7.415], [5.099, 9.825, 9.293], [1.596, 10.159, 0.198], [0.096, 9.764, 2.389], [5.182, 0.46, 1.757], [7.996, 6.854, 2.422], [6.146, 5.906, 7.316], [4.782, 1.397, 7.169], [1.947, 3.416, 0.427], [7.246, 3.211, 8.071], [6.555, 1.873, 0.191], [1.213, 4.598, 5.446], [4.42, 3.987, 9.033], [0.247, 0.035, 7.523], [1.529, 9.558, 4.666], [5.56, 8.492, 7.499], [3.057, 8.705, 2.214], [2.975, 6.056, 0.25]], "O": [[8.927, 6.063, 5.385], [0.933, 3.14, 3.047], [5.656, 8.458, 2.949], [1.109, 7.812, 9.081], [1.056, 7.369, 6.159], [3.787, 1.608, 9.999], [9.12, 8.721, 4.518], [3.909, 3.408, 4.278], [6.746, 4.972, 0.132], [8.919, 6.864, 10.19], [8.389, 0.11, 9.203], [4.52, 4.051, 1.468], [7.148, 0.078, 3.708], [2.392, 5.088, 2.644], [7.744, 0.453, 6.75], [1.96, 2.421, 8.029], [10.167, 4.991, 1.52], [1.023, 7.482, 1.612], [6.765, 7.34, 4.927], [2.402, 1.161, 2.571], [4.292, 6.385, 3.068], [6.596, 2.796, 2.583], [8.015, 9.572, 1.598], [9.404, 2.897, 9.22], [6.315, 7.727, 9.864], [3.931, 7.556, 5.522], [9.468, 3.535, 6.998], [6.141, 4.862, 3.95]], "Si": [[2.116, 6.432, 9.079], [3.516, 4.432, 0.145], [4.511, 9.955, 7.675], [1.499, 9.152, 1.582], [8.886, 9.88, 7.753], [5.202, 0.821, 0.165], [1.267, 4.215, 1.848], [10.23, 9.916, 4.081], [6.932, 3.41, 4.078], [4.45, 9.597, 2.734], [2.559, 0.562, 4.099]]}}, "structure_relaxed_by_dft": {"cubic_cell_side_angstrom": 10.241, "positions_angstrom": {"Al": [[2.42, 8.525, 5.909], [6.57, 1.93, 7.05], [6.94, 0.974, 2.077], [9.619, 7.637, 5.801], [2.838, 6.837, 1.985], [5.095, 7.397, 4.232], [7.009, 7.392, 6.81], [1.59, 1.038, 6.793], [9.686, 6.658, 1.558], [1.631, 5.737, 6.718], [6.123, 4.621, 8.56], [3.733, 2.447, 8.388], [2.099, 3.372, 4.548], [2.332, 1.471, 0.832], [1.474, 9.539, 8.745], [7.255, 6.647, 0.593], [8.342, 1.653, 10.045], [6.161, 3.485, 0.953], [7.724, 5.887, 4.012], [0.842, 3.57, 8.947], [9.785, 6.961, 8.695], [9.666, 4.402, 5.468], [9.525, 2.455, 3.166], [7.86, 0.898, 5.022], [7.498, 8.619, 3.122], [4.599, 6.852, 7.123], [4.49, 1.779, 5.18], [4.333, 4.666, 3.161]], "B": [[5.763, 8.596, 9.02], [8.639, 3.277, 8.02], [9.178, 0.109, 1.768]], "N": [[3.018, 6.386, 7.695], [8.917, 1.542, 1.618], [2.411, 1.756, 5.33], [0.734, 5.42, 8.501], [6.461, 2.247, 5.21], [9.572, 1.192, 4.504], [4.194, 0.119, 4.282], [2.825, 9.71, 7.376], [8.56, 3.894, 4.031], [8.723, 8.061, 7.42], [5.094, 9.823, 9.297], [1.59, 10.158, 0.197], [0.098, 9.759, 2.388], [5.186, 0.457, 1.758], [7.999, 6.857, 2.419], [6.138, 5.898, 7.307], [4.782, 1.403, 7.17], [1.953, 3.417, 0.431], [7.244, 3.21, 8.082], [6.554, 1.871, 0.19], [1.216, 4.604, 5.439], [4.422, 3.986, 9.034], [0.251, 0.023, 7.51], [1.529, 9.555, 4.655], [5.558, 8.494, 7.49], [3.061, 8.702, 2.212], [2.979, 6.055, 0.252]], "O": [[8.929, 6.067, 5.386], [0.931, 3.135, 3.057], [5.658, 8.449, 2.946], [1.11, 7.813, 9.086], [1.054, 7.371, 6.153], [3.778, 1.603, 9.995], [9.112, 8.726, 4.52], [3.916, 3.41, 4.286], [6.743, 4.972, 0.14], [8.916, 6.861, 10.188], [8.404, 0.112, 9.211], [4.528, 4.053, 1.469], [7.138, 0.076, 3.709], [2.397, 5.079, 2.641], [7.743, 0.452, 6.756], [1.956, 2.421, 8.036], [10.161, 4.987, 1.525], [1.025, 7.473, 1.624], [6.766, 7.338, 4.926], [2.417, 1.167, 2.567], [4.282, 6.386, 3.07], [6.61, 2.788, 2.58], [8.014, 9.582, 1.605], [9.41, 2.897, 9.218], [6.299, 7.712, 9.868], [3.924, 7.561, 5.519], [9.454, 3.552, 6.991], [6.14, 4.862, 3.937]], "Si": [[2.117, 6.431, 9.082], [3.522, 4.432, 0.148], [4.511, 9.959, 7.675], [1.502, 9.147, 1.581], [8.888, 9.876, 7.757], [5.199, 0.823, 0.168], [1.263, 4.208, 1.852], [10.228, 9.917, 4.079], [6.93, 3.406, 4.076], [4.456, 9.597, 2.736], [2.562, 0.565, 4.097]]}}, "notes_on_the_results": {"known_limit": "Over the 6 cells of amorphous Al₆₇Si₂₆B₇ oxynitride with 48% N, 2 of the 18 B atoms have only two neighbours. The learned potential's fast quench often leaves such atoms, so boron's coordination here, and the properties that depend on it, needn't be a real glass's."}, "run_times": ["melt and quench on the learned potential PET-MAD-S 1.6 (with VASP's single points, to correct its pressure), 6 runs (97 to 104 atoms): 2,701 to 3,795 s each on 4 vCPUs (Intel Xeon).", "r²SCAN+rVV10 relaxation in VASP, 6 runs (97 to 104 atoms): 222 to 328 s each on 16 vCPUs (AMD EPYC, Intel Xeon).", "r²SCAN response to a field in VASP, 4 runs (97 to 104 atoms): 731 to 1,380 s each on 16 vCPUs (AMD EPYC).", "r²SCAN+rVV10 force constants in VASP, 4 runs (97 to 104 atoms): 549 to 724 s each on 16 vCPUs (AMD EPYC).", "r²SCAN+rVV10 elastic constants in VASP, 6 runs (97 to 104 atoms): 556 to 990 s each on 16 vCPUs (AMD EPYC, Intel Xeon).", "HSE06 levels in VASP, 4 runs (97 to 104 atoms): 88 to 157 s each on 16 vCPUs (AMD EPYC, Intel Xeon).", "r²SCAN optical spectrum in VASP, 4 runs (97 to 104 atoms): 354 to 478 s each on 16 vCPUs (AMD EPYC, Intel Xeon)."]}